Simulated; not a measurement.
{"formula": "YCuIn4", "space_group": "Cmcm", "property": "plasma frequency and Fermi velocity", "method": {"name": "r²SCAN", "program": "The DFT code and BoltzTraP2 26.3.1", "known_error": "In our tests on 28 metals, its plasma frequencies missed the measured ones by 13% in the median and were mostly too high, most of all in the magnets Fe and FeSn, at 1.7 and 2.6 times the measured."}, "notes": ["BoltzTraP2 interpolated the bands from 2423 irreducible k-points. The sums over the Fermi surface are at 300 K, without spin–orbit coupling. The plasma frequency is Drude's, unscreened. All electrons are taken to have one mean free path λ, which isn't calculated. Correlations that make electrons heavier are left out."], "structure": {"cell": {"a": 4.385, "b": 16.758, "c": 7.35}, "sites": [["Y", "4c", 0, 0.3828, 0.25], ["Cu", "4c", 0, 0.7291, 0.25], ["In", "4a", 0, 0, 0], ["In", "4c", 0, 0.5716, 0.25], ["In", "8f", 0, 0.1845, 0.0469]], "relaxed_in": "r²SCAN", "starting_structure": "a calculated one from the Alexandria database"}, "values": {"plasma_frequency_eV": 4.57, "rms_fermi_velocity_1e5_m_per_s": 6.87, "resistivity_times_mean_free_path_1e-16_ohm_m2": 17.5, "lowest_plasma_frequency_eV": 4.27, "highest_plasma_frequency_eV": 4.86, "resistivity_times_mean_free_path_along_best_axis_1e-16_ohm_m2": 16.3, "resistivity_times_mean_free_path_along_worst_axis_1e-16_ohm_m2": 19.2}, "ground_state": {"method": "r²SCAN", "program": "dft", "energy_above_hull_meV_per_atom": 60, "magnetic_order": "none"}, "notes_on_the_results": {"notes": ["The plasma frequency is 4.86 eV along a, 4.57 along c and 4.27 along b, with a root mean square of 4.57. On their own k-mesh, these sums have 0.38 states per eV and atom at the Fermi level.", "The resistivity times λ is 16.3 × 10⁻¹⁶ Ω m² along a, 17.3 along c and 19.2 along b, with a harmonic mean of 17.5."]}, "run_times": {"this_property": ["r²SCAN single point with band energies, 10 runs (12 atoms, 162 k-points): from 7 s (bands at 80 k-points) to 56 s (bands at 1,211 k-points) on 16 vCPUs (AMD EPYC), summing to 4.8 min.", "BoltzTraP2, band interpolation and Boltzmann transport, 5 runs (12 atoms, 7 bands): from 6 s (144 irreducible k-points) to 47 s (2,423 irreducible k-points) on 4 vCPUs (AMD EPYC), summing to 85 s.", "Together these used 83 vCPU-minutes."]}}